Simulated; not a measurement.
{"material": "Fm-3m LaSe(100) on Pnma Ni₃B(010)", "family": "joints between two conductors", "design": {"substrate": "Ni3B", "film": "LaSe", "fit": 1}, "method": "One abrupt interface between two stoichiometric slabs in vacuum, at 0 K, with the film strained to the substrate. Indices are on the axes of each space group's standard setting. Each crystal was relaxed beforehand in r²SCAN+rVV10 in VASP. The learned potential PET-MAD ranked its faces and endings, and with D3 chose the arrangement, and but for magnetic metals and some other magnets set the film's thinning and inner displacements and each slab's far face, which DFT holds as they are. r²SCAN+rVV10 in our DFT code (PAW, 480 eV, dipole correction) relaxed up to 6 Å on each side of the interface, and the same atoms of each slab alone, for up to three pairs of endings. The values are those of the pair with the highest work of separation less the cost of its two cuts, which is the potential's less what the bare slabs gain in DFT.", "check_against_measurements": {"summary": "The works were compared with published values for 30 pairs. The 6 pairs of solid elements, whose values rest on estimated surface energies, were 0.27 J/m² off (root mean square), but the 24 of a metal on a carbide, nitride or boride, mostly measured as liquid drops and then raised by 28% (the median by which the solid metals' calculated surface energies exceed their liquids' measured surface tensions), were 1.3 J/m² too high on average, and their differences hardly beat predicting none (1.15 against 1.26 J/m²). The work functions of 41 faces, nearly all of elements, were 0.31 eV off, and 0.11 eV too low on average. Works between other compounds, and the distance, are unchecked. About a fifth of the library was added after this comparison: most of its magnets, ordered alloys and semimetals, every crystal of over 24 atoms, and those with Pr, Nd or a noble gas.", "properties": {"work of separation": {"bar": "missed, with an error in a change of 1.18 J/m², against a bar of 0.45 and 1.44 for predicting no change", "least_change_taken_as_resolved": "1.45 J/m²"}, "contact potential": {"bar": "missed, with an error in a change of 0.41 eV, against a bar of 0.30 and 0.82 for predicting no change", "least_change_taken_as_resolved": "0.45 eV"}}}, "warnings": ["Nothing tests how far the two crystals would react in time, or whether this interface could be grown. Other faces, endings or oxygen contents can give very different values."], "substrate": {"formula": "Ni3B", "space_group": "Pnma", "lattice_lengths_A": [5.139, 6.54, 4.328], "face": "(010)", "cells_in_the_ending": 1, "outer_planes_before_relaxing": "Ni₂, Ni₂B₂ at 1.2 Å, Ni₂ at 2.5 Å", "on_the_relaxed_bare_face": "each element's outermost atom lies at a depth of 0.0 Å for Ni and 1.2 Å for B", "bare_work_function_eV": 4.37}, "film": {"formula": "LaSe", "space_group": "Fm-3m", "lattice_lengths_A": [6.083, 6.083, 6.083], "face": "(100)", "cells_in_the_ending": 1, "outer_planes_before_relaxing": "LaSe, LaSe at 3.0 Å", "on_the_relaxed_bare_face": "each element's outermost atom lies at a depth of 0.0 Å for Se and 0.3 Å for La", "note": "The lattice lengths are the unstrained crystal's, and the bare levels the strained film's.", "bare_work_function_eV": 2.37}, "fit": "5 cells of LaSe(100) on 4 of Ni₃B(010), with [011] along [001], in 89.0 Å² and 168 atoms; the film is strained by +0.6% and −4.4% in the plane and +0.7% along its normal", "values": {"work_of_separation_J_per_m2": 2.97, "shortest_distance_across_A": 2.32, "contact_potential_eV": -2.0}, "standard_errors": {}, "definitions": {"work_of_separation_J_per_m2": "The energy to part the interface into two relaxed slabs, with the film still strained.", "shortest_distance_across_A": "The shortest distance between an atom of the substrate and one of the film.", "contact_potential_eV": "The film's work function less the substrate's, on the bare faces that join."}, "search": ["the learned potential PET-MAD, with D3's dispersion, relaxed 30 placings of 3 pairs of endings, and has a work of separation of 3.05 J/m² for this one", "Ni₃B ends, before relaxing and in one cell of its face, in Ni₂, Ni₂B₂ at 1.2 Å, Ni₂ at 2.5 Å", "LaSe ends, before relaxing and in one cell of its face, in LaSe, LaSe at 3.0 Å"], "other_endings": ["in the same DFT with Ni₃B ending in Ni₂, Ni₂ at 0.8 Å, Ni₂B₂ at 2.0 Å, which ranks 0.18 J/m² behind: contact potential −2.54 eV and work of separation 2.97 J/m², with a bare work function of 4.91 eV for Ni₃B and Se–Ni nearest across (its joined cell's furthest atom, of La, moved 0.37 Å)", "in the same DFT with Ni₃B ending in Ni₂B₂, Ni₂ at 1.2 Å, Ni₂ at 2.0 Å, which ranks 0.84 J/m² behind: contact potential −2.77 eV and work of separation 2.31 J/m², with a bare work function of 5.14 eV for Ni₃B and Se–Ni nearest across (its joined cell's furthest atom, of La, moved 0.53 Å)"], "bonding": "shortest distance across 2.32 Å (Se–Ni, the film's atom first); contacts within 1.17 times their covalent radii and 0.7 Å of both atoms' shortest: Se–Ni 7.9 per nm² at 2.32–2.74 Å, La–Ni 21.4 per nm² at 2.61–3.31 Å, La–B 4.5 per nm² at 3.10–3.28 Å", "structure": {"cell_A": [[4.328, 0.0, 0.0], [0.0, 20.557, 0.0], [0.0, 0.0, 38.4]], "symbols": "Ni Ni Ni Ni B B Ni Ni Ni Ni Ni Ni B B Ni Ni Ni Ni Ni Ni B B Ni Ni Ni Ni Ni Ni B B Ni Ni Ni Ni Ni Ni B B Ni Ni Ni Ni Ni Ni B B Ni Ni Ni Ni Ni Ni B B Ni Ni Ni Ni Ni Ni B B Ni Ni Ni Ni Ni Ni B B Ni Ni Ni Ni Ni Ni B B Ni Ni Ni Ni Ni Ni B B Ni Ni Ni Ni Ni Ni B B Ni Ni Ni Ni Ni Ni B B Ni Ni Ni Ni Ni Ni B B Ni Ni Ni Ni Ni Ni B B Ni Ni Ni Ni Ni Ni B B Ni Ni La Se La Se La Se La Se La Se La Se La Se La Se La Se La Se La Se La Se La Se La Se La Se La Se La Se La Se La Se La Se", "substrate_atoms": 128, "positions_from_the_learned_potential_A": [[1.47, 4.22, 7.46], [0.68, 1.65, 7.46], [3.72, 5.0, 8.54], [2.76, 2.42, 8.54], [0.27, 3.18, 8.62], [1.88, 0.61, 8.61], [0.66, 1.64, 9.84], [1.5, 4.21, 9.84], [3.66, 3.5, 10.61], [2.83, 0.93, 10.61], [0.56, 0.14, 11.85], [1.6, 2.71, 11.85], [4.06, 1.97, 11.84], [2.42, 4.54, 11.84], [2.83, 0.93, 13.07], [3.66, 3.5, 13.07], [1.49, 4.21, 13.87], [0.67, 1.64, 13.87], [3.77, 4.99, 15.1], [2.74, 2.43, 15.09], [0.27, 3.17, 15.1], [1.91, 0.61, 15.08], [0.68, 1.63, 16.32], [1.53, 4.21, 16.31], [3.7, 3.49, 17.13], [2.85, 0.95, 17.13], [0.62, 0.17, 18.4], [1.57, 2.69, 18.38], [4.06, 1.96, 18.37], [2.39, 4.49, 18.2], [2.87, 0.85, 19.55], [3.59, 3.51, 19.55], [1.47, 9.36, 7.46], [0.68, 6.79, 7.46], [3.72, 10.13, 8.54], [2.76, 7.56, 8.54], [0.27, 8.32, 8.62], [1.88, 5.75, 8.61], [0.66, 6.78, 9.84], [1.5, 9.34, 9.84], [3.66, 8.64, 10.61], [2.83, 6.07, 10.61], [0.56, 5.28, 11.85], [1.6, 7.85, 11.85], [4.06, 7.11, 11.84], [2.42, 9.68, 11.84], [2.83, 6.07, 13.07], [3.66, 8.64, 13.07], [1.49, 9.35, 13.87], [0.67, 6.78, 13.87], [3.76, 10.13, 15.11], [2.74, 7.57, 15.1], [0.26, 8.31, 15.1], [1.91, 5.75, 15.09], [0.67, 6.79, 16.33], [1.5, 9.33, 16.34], [3.65, 8.63, 17.18], [2.83, 6.1, 17.11], [0.62, 5.28, 18.38], [1.55, 7.84, 18.44], [4.05, 7.09, 18.37], [2.42, 9.68, 18.36], [2.85, 5.92, 19.49], [3.6, 8.61, 19.61], [1.47, 14.49, 7.46], [0.68, 11.93, 7.46], [3.72, 15.27, 8.54], [2.76, 12.7, 8.54], [0.27, 13.46, 8.62], [1.88, 10.89, 8.61], [0.66, 11.92, 9.84], [1.5, 14.48, 9.84], [3.66, 13.78, 10.61], [2.83, 11.21, 10.61], [0.56, 10.42, 11.85], [1.6, 12.99, 11.85], [4.06, 12.25, 11.84], [2.42, 14.82, 11.84], [2.83, 11.2, 13.07], [3.66, 13.77, 13.07], [1.49, 14.49, 13.87], [0.67, 11.92, 13.87], [3.75, 15.28, 15.1], [2.72, 12.7, 15.1], [0.25, 13.46, 15.09], [1.9, 10.88, 15.11], [0.64, 11.93, 16.31], [1.48, 14.49, 16.33], [3.65, 13.82, 17.14], [2.79, 11.21, 17.13], [0.58, 10.4, 18.37], [1.54, 13.02, 18.4], [4.1, 12.23, 18.21], [2.45, 14.83, 18.42], [2.9, 11.24, 19.53], [3.64, 13.66, 19.54], [1.47, 19.63, 7.46], [0.68, 17.07, 7.46], [3.72, 20.41, 8.54], [2.76, 17.84, 8.54], [0.27, 18.6, 8.62], [1.88, 16.03, 8.61], [0.66, 17.06, 9.84], [1.5, 19.62, 9.84], [3.66, 18.92, 10.61], [2.83, 16.35, 10.61], [0.56, 15.56, 11.85], [1.6, 18.13, 11.85], [4.06, 17.38, 11.84], [2.42, 19.95, 11.84], [2.83, 16.34, 13.07], [3.66, 18.91, 13.07], [1.49, 19.63, 13.87], [0.67, 17.06, 13.87], [3.77, 20.42, 15.08], [2.72, 17.83, 15.1], [0.26, 18.59, 15.1], [1.89, 16.02, 15.11], [0.65, 17.04, 16.33], [1.51, 19.64, 16.31], [3.69, 18.93, 17.08], [2.82, 16.34, 17.18], [0.61, 15.55, 18.43], [1.58, 18.13, 18.35], [4.09, 17.39, 18.28], [2.4, 19.95, 18.24], [2.92, 16.4, 19.61], [3.63, 18.93, 19.46], [3.24, 12.51, 30.63], [1.08, 14.56, 30.94], [1.08, 14.56, 27.75], [3.24, 12.51, 27.71], [3.24, 12.51, 24.7], [1.09, 14.55, 24.6], [1.18, 14.59, 21.23], [3.25, 12.49, 21.64], [3.24, 8.4, 30.63], [1.08, 10.45, 30.94], [1.08, 10.45, 27.75], [3.24, 8.39, 27.71], [3.23, 8.4, 24.77], [1.07, 10.46, 24.59], [1.01, 10.4, 21.22], [3.14, 8.41, 21.88], [3.24, 4.29, 30.63], [1.08, 6.34, 30.94], [1.08, 6.34, 27.75], [3.24, 4.28, 27.71], [3.23, 4.29, 24.7], [1.06, 6.34, 24.61], [0.92, 6.42, 21.2], [3.14, 4.35, 21.7], [3.24, 0.17, 30.63], [1.08, 2.23, 30.94], [1.08, 2.23, 27.75], [3.24, 0.17, 27.71], [3.25, 0.18, 24.71], [1.08, 2.23, 24.57], [1.06, 2.21, 21.22], [3.3, 0.12, 21.73], [3.24, 16.62, 30.63], [1.08, 18.68, 30.94], [1.08, 18.67, 27.75], [3.24, 16.62, 27.71], [3.26, 16.61, 24.76], [1.09, 18.68, 24.61], [1.22, 18.61, 21.2], [3.35, 16.61, 21.88]], "relaxed_positions_A": [[1.47, 4.22, 7.46], [0.68, 1.65, 7.46], [3.72, 5.0, 8.54], [2.76, 2.42, 8.54], [0.27, 3.18, 8.62], [1.88, 0.61, 8.61], [0.66, 1.64, 9.84], [1.5, 4.21, 9.84], [3.66, 3.5, 10.61], [2.83, 0.93, 10.61], [0.56, 0.14, 11.85], [1.6, 2.71, 11.85], [4.06, 1.97, 11.84], [2.42, 4.54, 11.84], [2.83, 0.93, 13.07], [3.66, 3.5, 13.07], [1.49, 4.21, 13.87], [0.67, 1.64, 13.87], [3.77, 5.0, 15.11], [2.74, 2.43, 15.11], [0.27, 3.17, 15.11], [1.91, 0.61, 15.09], [0.68, 1.64, 16.33], [1.52, 4.22, 16.31], [3.69, 3.47, 17.15], [2.85, 0.94, 17.16], [0.62, 0.16, 18.39], [1.58, 2.67, 18.37], [4.05, 1.97, 18.41], [2.39, 4.49, 18.22], [2.88, 0.84, 19.58], [3.57, 3.51, 19.58], [1.47, 9.36, 7.46], [0.68, 6.79, 7.46], [3.72, 10.13, 8.54], [2.76, 7.56, 8.54], [0.27, 8.32, 8.62], [1.88, 5.75, 8.61], [0.66, 6.78, 9.84], [1.5, 9.34, 9.84], [3.66, 8.64, 10.61], [2.83, 6.07, 10.61], [0.56, 5.28, 11.85], [1.6, 7.85, 11.85], [4.06, 7.11, 11.84], [2.42, 9.68, 11.84], [2.83, 6.07, 13.07], [3.66, 8.64, 13.07], [1.49, 9.35, 13.87], [0.67, 6.78, 13.87], [3.76, 10.13, 15.12], [2.73, 7.58, 15.11], [0.27, 8.31, 15.11], [1.9, 5.75, 15.1], [0.67, 6.8, 16.33], [1.49, 9.34, 16.35], [3.65, 8.62, 17.2], [2.84, 6.1, 17.13], [0.61, 5.26, 18.37], [1.55, 7.84, 18.44], [4.07, 7.08, 18.41], [2.42, 9.68, 18.4], [2.87, 5.93, 19.5], [3.59, 8.6, 19.65], [1.47, 14.49, 7.46], [0.68, 11.93, 7.46], [3.72, 15.27, 8.54], [2.76, 12.7, 8.54], [0.27, 13.46, 8.62], [1.88, 10.89, 8.61], [0.66, 11.92, 9.84], [1.5, 14.48, 9.84], [3.66, 13.78, 10.61], [2.83, 11.21, 10.61], [0.56, 10.42, 11.85], [1.6, 12.99, 11.85], [4.06, 12.25, 11.84], [2.42, 14.82, 11.84], [2.83, 11.2, 13.07], [3.66, 13.77, 13.07], [1.49, 14.49, 13.87], [0.67, 11.92, 13.87], [3.75, 15.28, 15.11], [2.72, 12.71, 15.11], [0.26, 13.46, 15.09], [1.89, 10.88, 15.11], [0.64, 11.94, 16.32], [1.48, 14.49, 16.33], [3.64, 13.81, 17.16], [2.8, 11.2, 17.14], [0.57, 10.38, 18.38], [1.54, 13.01, 18.39], [4.11, 12.21, 18.23], [2.44, 14.82, 18.45], [2.91, 11.24, 19.55], [3.62, 13.66, 19.56], [1.47, 19.63, 7.46], [0.68, 17.07, 7.46], [3.72, 20.41, 8.54], [2.76, 17.84, 8.54], [0.27, 18.6, 8.62], [1.88, 16.03, 8.61], [0.66, 17.06, 9.84], [1.5, 19.62, 9.84], [3.66, 18.92, 10.61], [2.83, 16.35, 10.61], [0.56, 15.56, 11.85], [1.6, 18.13, 11.85], [4.06, 17.38, 11.84], [2.42, 19.95, 11.84], [2.83, 16.34, 13.07], [3.66, 18.91, 13.07], [1.49, 19.63, 13.87], [0.67, 17.06, 13.87], [3.77, 20.43, 15.09], [2.72, 17.84, 15.11], [0.26, 18.59, 15.1], [1.89, 16.02, 15.11], [0.66, 17.06, 16.33], [1.5, 19.65, 16.32], [3.67, 18.93, 17.09], [2.82, 16.32, 17.19], [0.61, 15.55, 18.42], [1.59, 18.11, 18.37], [4.08, 17.39, 18.3], [2.38, 19.93, 18.27], [2.92, 16.4, 19.64], [3.63, 18.93, 19.46], [3.24, 12.52, 30.67], [1.07, 14.58, 30.98], [1.08, 14.57, 27.79], [3.24, 12.52, 27.75], [3.25, 12.51, 24.75], [1.09, 14.56, 24.62], [1.18, 14.59, 21.27], [3.27, 12.5, 21.67], [3.24, 8.41, 30.67], [1.07, 10.46, 30.98], [1.08, 10.46, 27.79], [3.24, 8.41, 27.75], [3.24, 8.41, 24.82], [1.07, 10.47, 24.62], [1.02, 10.4, 21.27], [3.17, 8.42, 21.93], [3.24, 4.3, 30.67], [1.07, 6.35, 30.98], [1.08, 6.35, 27.79], [3.24, 4.29, 27.75], [3.23, 4.29, 24.76], [1.07, 6.35, 24.63], [0.93, 6.43, 21.23], [3.15, 4.36, 21.73], [3.24, 0.19, 30.67], [1.07, 2.24, 30.98], [1.08, 2.24, 27.79], [3.24, 0.18, 27.75], [3.24, 0.19, 24.77], [1.07, 2.24, 24.61], [1.05, 2.22, 21.28], [3.27, 0.14, 21.78], [3.24, 16.63, 30.67], [1.07, 18.69, 30.98], [1.08, 18.68, 27.79], [3.24, 16.63, 27.75], [3.25, 16.62, 24.81], [1.08, 18.68, 24.63], [1.2, 18.63, 21.23], [3.33, 16.61, 21.92]], "largest_force_eV_per_A": 0.018}, "run_times": ["structure search with the learned potential PET-MAD and D3 (168 atoms): 440 s on 16 vCPUs (AMD EPYC).", "r²SCAN+rVV10 relaxation of a slab in our DFT code, 7 runs (40 to 168 atoms): 36 to 1,582 s each on 16 vCPUs (AMD EPYC, Intel Xeon).", "r²SCAN+rVV10 single point of a slab in our DFT code, 7 runs (40 to 168 atoms): 26 to 943 s each on 16 vCPUs (AMD EPYC, Intel Xeon)."]}